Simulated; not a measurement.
{"formula": "C13H12N4O2S2", "space_group": "P-1", "property": "electric field gradients and quadrupole couplings", "method": {"name": "r²SCAN+rVV10", "program": "dft", "known_error": "In our tests on 74 crystals, 83 quadrupole couplings of various elements lay typically 10% from the measured ones, and within 25% four times in five, though small ones can be far off."}, "notes": ["The gradients are for atoms at rest. Vzz is the tensor's principal value of largest size. A coupling is the size of eQVzz/h, for the isotope's tabulated quadrupole moment Q (Stone, IAEA, INDC(NDS)-0833, 2021). A site's number counts its element's sites in the structure's order.", "Our tests had no ²H, and no ¹⁴N in a molecule. Where water or a CH₃, NH₃ or NH₄ group turns, a measured coupling is an average, and can be far smaller.", "The remaining notes are on the crystal's structure and ground state.", "In a crystal of molecules, the gap in r²SCAN+rVV10 was typically 35 to 45% narrower than by G₀W₀ in our tests."], "caution": "Some of these results are doubtful; see the notes after them.", "values": {"sites": {"C1": {"Vzz_1e21_V_per_m2": -2.24, "asymmetry": 0.9}, "C2": {"Vzz_1e21_V_per_m2": 2.21, "asymmetry": 0.84}, "C3": {"Vzz_1e21_V_per_m2": 2.05, "asymmetry": 0.24}, "C4": {"Vzz_1e21_V_per_m2": -3.5, "asymmetry": 0.02}, "C5": {"Vzz_1e21_V_per_m2": -1.38, "asymmetry": 0.22}, "C6": {"Vzz_1e21_V_per_m2": -3.25, "asymmetry": 0.04}, "C7": {"Vzz_1e21_V_per_m2": 2.18, "asymmetry": 0.1}, "C8": {"Vzz_1e21_V_per_m2": -2.69, "asymmetry": 0.07}, "C9": {"Vzz_1e21_V_per_m2": 2.4, "asymmetry": 0.23}, "C10": {"Vzz_1e21_V_per_m2": 3.31, "asymmetry": 0.1}, "C11": {"Vzz_1e21_V_per_m2": 2.86, "asymmetry": 0.75}, "C12": {"Vzz_1e21_V_per_m2": 1.41, "asymmetry": 0.42}, "C13": {"Vzz_1e21_V_per_m2": 4.4, "asymmetry": 0.03}, "H1": {"Vzz_1e21_V_per_m2": 2.95, "asymmetry": 0.08, "isotope": "2H", "quadrupole_coupling_size_MHz": 0.204, "highest_NQR_line_MHz": 0.157}, "H2": {"Vzz_1e21_V_per_m2": 2.66, "asymmetry": 0.04, "isotope": "2H", "quadrupole_coupling_size_MHz": 0.184, "highest_NQR_line_MHz": 0.14}, "H3": {"Vzz_1e21_V_per_m2": 2.76, "asymmetry": 0.04, "isotope": "2H", "quadrupole_coupling_size_MHz": 0.191, "highest_NQR_line_MHz": 0.145}, "H4": {"Vzz_1e21_V_per_m2": 2.67, "asymmetry": 0.08, "isotope": "2H", "quadrupole_coupling_size_MHz": 0.185, "highest_NQR_line_MHz": 0.142}, "H5": {"Vzz_1e21_V_per_m2": 2.66, "asymmetry": 0.08, "isotope": "2H", "quadrupole_coupling_size_MHz": 0.184, "highest_NQR_line_MHz": 0.141}, "H6": {"Vzz_1e21_V_per_m2": 2.88, "asymmetry": 0.05, "isotope": "2H", "quadrupole_coupling_size_MHz": 0.199, "highest_NQR_line_MHz": 0.152}, "H7": {"Vzz_1e21_V_per_m2": 2.72, "asymmetry": 0.03, "isotope": "2H", "quadrupole_coupling_size_MHz": 0.188, "highest_NQR_line_MHz": 0.143}, "H8": {"Vzz_1e21_V_per_m2": 2.85, "asymmetry": 0.07, "isotope": "2H", "quadrupole_coupling_size_MHz": 0.197, "highest_NQR_line_MHz": 0.151}, "H9": {"Vzz_1e21_V_per_m2": 2.83, "asymmetry": 0.06, "isotope": "2H", "quadrupole_coupling_size_MHz": 0.196, "highest_NQR_line_MHz": 0.15}, "H10": {"Vzz_1e21_V_per_m2": 2.7, "asymmetry": 0.04, "isotope": "2H", "quadrupole_coupling_size_MHz": 0.187, "highest_NQR_line_MHz": 0.142}, "H11": {"Vzz_1e21_V_per_m2": 2.78, "asymmetry": 0.06, "isotope": "2H", "quadrupole_coupling_size_MHz": 0.192, "highest_NQR_line_MHz": 0.147}, "H12": {"Vzz_1e21_V_per_m2": 2.8, "asymmetry": 0.08, "isotope": "2H", "quadrupole_coupling_size_MHz": 0.194, "highest_NQR_line_MHz": 0.149}, "O1": {"Vzz_1e21_V_per_m2": 16.5, "asymmetry": 0.19, "isotope": "17O", "quadrupole_coupling_size_MHz": 10.2, "highest_NQR_line_MHz": 3.05}, "O2": {"Vzz_1e21_V_per_m2": 17.4, "asymmetry": 0.66, "isotope": "17O", "quadrupole_coupling_size_MHz": 10.8, "highest_NQR_line_MHz": 3.02}, "N1": {"Vzz_1e21_V_per_m2": -8.58, "asymmetry": 0.66, "Vzz_axis": "at 47° to its shortest bond (to C)", "isotope": "14N", "quadrupole_coupling_size_MHz": 4.24, "highest_NQR_line_MHz": 3.88}, "N2": {"Vzz_1e21_V_per_m2": 12.1, "asymmetry": 0.65, "Vzz_axis": "towards a neighbouring O", "isotope": "14N", "quadrupole_coupling_size_MHz": 5.99, "highest_NQR_line_MHz": 5.46}, "N3": {"Vzz_1e21_V_per_m2": -7.85, "asymmetry": 0.08, "Vzz_axis": "at 48° to its shortest bond (to C)", "isotope": "14N", "quadrupole_coupling_size_MHz": 3.88, "highest_NQR_line_MHz": 2.99}, "N4": {"Vzz_1e21_V_per_m2": -8.87, "asymmetry": 0.44, "Vzz_axis": "at 46° to its shortest bond (to C)", "isotope": "14N", "quadrupole_coupling_size_MHz": 4.38, "highest_NQR_line_MHz": 3.77}, "S1": {"Vzz_1e21_V_per_m2": 15.6, "asymmetry": 0.68, "isotope": "33S", "quadrupole_coupling_size_MHz": 26.1, "highest_NQR_line_MHz": 14.0}, "S2": {"Vzz_1e21_V_per_m2": -24.9, "asymmetry": 0.78, "isotope": "33S", "quadrupole_coupling_size_MHz": 41.7, "highest_NQR_line_MHz": 22.9}}}, "structure": {"cell": {"a": 5.853, "b": 9.454, "c": 12.575, "alpha": 72.33, "beta": 86.47, "gamma": 80.44}, "sites": [["C", "2i", 0.0132, 0.0983, 0.3084], ["C", "2i", 0.0462, 0.1629, 0.3969], ["C", "2i", 0.0979, 0.2777, 0.5722], ["C", "2i", 0.1175, 0.6971, 0.4776], ["C", "2i", 0.1601, 0.2813, 0.8747], ["C", "2i", 0.1475, 0.9594, 0.813], ["C", "2i", 0.1433, 0.7555, 0.565], ["C", "2i", 0.1297, 0.5142, 0.1106], ["C", "2i", 0.2638, 0.139, 0.4455], ["C", "2i", 0.2861, 0.1952, 0.5334], ["C", "2i", 0.3042, 0.984, 0.8913], ["C", "2i", 0.2814, 0.3694, 0.1181], ["C", "2i", 0.2967, 0.5647, 0.3543], ["H", "2i", 0.1215, 0.3221, 0.6398], ["H", "2i", 0.2235, 0.9697, 0.9735], ["H", "2i", 0.1859, 0.2914, 0.0976], ["H", "2i", 0.1776, 0.4825, 0.3719], ["H", "2i", 0.2422, 0.6575, 0.2797], ["H", "2i", 0.312, 0.7385, 0.6016], ["H", "2i", 0.3479, 0.3154, 0.2026], ["H", "2i", 0.4111, 0.0769, 0.4143], ["H", "2i", 0.4521, 0.1762, 0.5732], ["H", "2i", 0.4285, 0.3888, 0.0608], ["H", "2i", 0.463, 0.9037, 0.8977], ["H", "2i", 0.471, 0.51, 0.3422], ["O", "2i", 0.0752, 0.9764, 0.1892], ["O", "2i", 0.3115, 0.6188, 0.447], ["N", "2i", 0.0203, 0.7629, 0.0658], ["N", "2i", 0.182, 0.0152, 0.2708], ["N", "2i", 0.196, 0.8826, 0.7426], ["N", "2i", 0.1844, 0.6458, 0.0579], ["S", "2i", 0.1419, 0.4751, 0.8244], ["S", "2i", 0.4004, 0.1671, 0.8415]], "relaxed_in": "r²SCAN+rVV10", "starting_structure": "a measured one from the Crystallography Open Database"}, "ground_state": {"method": "r²SCAN+rVV10", "program": "dft", "energy_above_hull_meV_per_atom": 303, "magnetic_order": "none"}, "notes_on_the_results": {"notes": ["By Löwdin's projections, N1's p orbital along the axis of Vzz holds 1.53 electrons, and the two across it 1.12 each on average; N2's p orbital along the axis of Vzz holds 0.84 electrons, and the two across it 1.40 each on average; N4's p orbital along the axis of Vzz holds 1.54 electrons, and the two across it 1.11 each on average. These counts move charge from anions to cations, so they compare only between sites with like neighbours, and to about 0.03 electron. In our tests such counts followed large changes of a gradient, but not always those of about 10%.", "Where the asymmetry is near 1, Vzz's sign and axis say little.", "The remaining notes are on the crystal's structure and ground state.", "Its volume ends 8% smaller than in the measured structure from which it began. The calculation leaves out thermal and zero-point expansion."]}, "run_times": {"this_property": ["r²SCAN+rVV10 single point with electric field gradients (66 atoms, 72 k-points): 55 s on 16 vCPUs (Intel Xeon).", "r²SCAN+rVV10 single point (66 atoms, 72 k-points): 36 s on 16 vCPUs (AMD EPYC).", "Together these used 24 vCPU-minutes."]}}